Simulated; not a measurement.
{"material": "amorphous Si₅₃La₃₀Hf₁₇ oxide", "family": "optical oxide films and glasses", "design": {"base": "Si", "second": "La", "second_percent": 30, "third": "Hf", "third_percent": 17, "fourth": null, "fourth_percent": 0}, "nominal_atomic_percent": {"Hf": 5.96, "La": 10.53, "O": 64.91, "Si": 18.6}, "method": "One cell of this glass, which learned potentials quenched from the melt and DFT then relaxed. One cell's values scatter about the glass's. Springs kept the hot anions from pairing. So fast a quench leaves more disorder than a real glass has, and the composition may really crystallise or unmix. VASP then calculated the cells in r²SCAN+rVV10 at one k-point, without spin. A cell counts as relaxed if no force is over 0.15 eV/Å. A learned potential proposes how the ions follow a strain or a field, and directions in which it slides are pinned. That can leave one cell's modulus a fifth too high. The moduli are Voigt's averages, an upper bound. Neighbours are counted within 1.32 times the cation's usual distance to its three nearest anions, and their means are over the cations. The mean bond length averages each kind of bond's median. The formation energy is from the elements' crystals and molecules, whose runs had their own cutoff and k-meshes, with no correction. The electrons' responses are plain r²SCAN's. The spectrum is of independent electrons on a finer mesh, with the empty bands raised by HSE06's shift. Tauc's line is fitted where α is 30,000 to 200,000 per cm, and no gap is given where it ends well below the cells' lowest transitions. The index is at 633 nm, from ε∞ in a finite field, with that spectrum's dispersion.", "check_against_measurements": {"summary": "Against measurements on dense films and bulk glasses of oxides and oxynitrides, this method's mean error, and its root-mean-square error in a change, were: density 1% low and 5% (45 cases); Young's modulus 18% low and 21% (29 cases); index 1% high and 3% (34 cases); dielectric constant κ 3% low and 37% (76 cases); Tauc gap 13% low and 23% (31 cases, and 1 with no value). Over amorphous materials of all sorts, they were 1% high and 2% for 50 bond lengths, and 1% high and 13% for 53 coordination numbers. No formation energy or thermal conductivity was compared.", "properties": {"density": {"bar": "met", "least_change_taken_as_resolved": "12%"}, "Young's modulus": {"bar": "missed, with an error in a change of 21% (23% among films), against a bar of 11% and 64% for predicting no change", "least_change_taken_as_resolved": "26%"}, "refractive index": {"bar": "missed, with an error in a change of 4.1% among films, against a bar of 3.5% and 19% for predicting no change", "least_change_taken_as_resolved": "7%"}, "dielectric constant κ": {"bar": "missed, with an error in a change of 37% (45% among films), against a bar of 15% and 90% for predicting no change", "least_change_taken_as_resolved": "57%"}, "Tauc gap": {"bar": "missed, with an error in a change of 23%, against a bar of 9% and 39% for predicting no change", "least_change_taken_as_resolved": "26%"}, "mean bond length": {"bar": "missed, with an error in a change of 2.7% among films, against a bar of 2% and 22% for predicting no change", "least_change_taken_as_resolved": "4%"}, "mean coordination number": {"bar": "missed, with an error in a change of 13% (15% among films), against a bar of 10% and 69% for predicting no change", "least_change_taken_as_resolved": "17%"}}}, "known_limit": "In the comparison with measurements, five of nine films with much La or Zr had a calculated κ of 1.6 to 1.8 times the measured one, though two of LaLuO₃ had a third too little. So a rise in κ that comes from adding either may not be real.", "atoms_in_the_cell": {"Hf": 5, "La": 12, "O": 66, "Si": 19}, "density_g_per_cm3": 4.702, "youngs_modulus_gpa": 75.682, "mean_coordination": 5.361, "mean_bond_length_angstrom": 2.105, "formation_energy_ev_per_atom": -3.364, "bulk_modulus_gpa": 62.644, "shear_modulus_gpa": 29.139, "failures": [], "structure_from_the_learned_potential": {"cubic_cell_side_angstrom": 11.35, "positions_angstrom": {"Hf": [[2.588, 3.824, 6.06], [0.809, 6.485, 6.232], [9.659, 8.752, 7.016], [4.049, 6.621, 4.938], [5.547, 3.938, 3.571]], "La": [[7.499, 8.827, 10.466], [1.747, 0.71, 4.393], [0.718, 4.725, 2.854], [6.233, 7.677, 2.275], [7.789, 2.629, 7.389], [5.628, 3.237, 10.734], [4.099, 10.908, 7.765], [11.088, 0.915, 8.821], [6.418, 0.223, 1.689], [9.418, 3.975, 0.353], [3.541, 8.409, 10.818], [1.568, 5.253, 9.828]], "O": [[10.726, 6.884, 7.847], [2.088, 1.164, 0.237], [9.818, 4.029, 2.743], [0.436, 0.24, 1.9], [0.111, 8.633, 6.009], [5.615, 6.005, 3.744], [7.563, 2.144, 0.588], [10.604, 6.273, 1.238], [10.67, 5.796, 5.056], [1.483, 9.425, 3.993], [2.313, 10.417, 6.208], [6.683, 4.365, 8.621], [10.894, 9.59, 8.59], [8.859, 0.555, 8.032], [8.666, 10.2, 6.115], [1.315, 2.938, 9.526], [11.165, 0.729, 5.507], [7.375, 3.206, 3.161], [0.31, 10.274, 10.949], [5.012, 1.866, 3.45], [2.049, 5.562, 4.841], [6.115, 2.428, 5.721], [5.933, 6.865, 9.288], [5.741, 9.269, 0.574], [4.957, 8.538, 5.011], [9.407, 2.692, 4.972], [9.556, 1.883, 10.347], [1.217, 7.926, 10.142], [5.028, 11.256, 5.256], [8.386, 7.865, 1.28], [10.395, 4.882, 9.637], [10.805, 8.986, 1.736], [3.357, 3.425, 7.851], [4.706, 6.492, 6.83], [3.461, 10.669, 10.227], [2.217, 5.46, 1.3], [7.907, 11.085, 11.059], [3.822, 1.779, 9.685], [9.166, 4.966, 7.128], [3.335, 6.64, 9.137], [7.0, 1.791, 9.485], [8.4, 6.504, 9.052], [6.418, 9.933, 3.348], [7.234, 5.187, 11.008], [2.054, 1.01, 7.999], [8.134, 9.339, 8.334], [4.703, 4.218, 1.802], [10.019, 8.231, 10.738], [4.57, 6.68, 0.823], [0.822, 3.053, 5.246], [2.027, 9.443, 1.485], [0.114, 2.918, 0.863], [4.528, 8.766, 8.47], [4.195, 4.416, 5.019], [8.2, 4.991, 4.714], [4.729, 1.098, 0.55], [10.449, 2.567, 7.315], [3.284, 7.606, 3.149], [1.771, 2.354, 2.691], [3.823, 10.209, 3.238], [2.417, 7.779, 5.955], [3.443, 1.884, 5.586], [8.709, 7.326, 5.98], [1.429, 5.052, 7.354], [3.692, 4.52, 10.815], [6.389, 11.242, 7.49]], "Si": [[7.039, 5.668, 9.468], [1.603, 9.142, 5.625], [8.735, 3.685, 3.854], [2.571, 2.343, 8.743], [9.162, 5.827, 5.7], [7.892, 10.74, 7.461], [0.507, 10.103, 1.207], [9.739, 5.745, 8.48], [10.795, 2.265, 5.788], [4.602, 7.141, 8.283], [8.074, 1.287, 10.594], [3.772, 5.264, 0.91], [9.984, 7.725, 1.003], [1.082, 1.753, 1.365], [11.336, 8.924, 9.992], [3.502, 0.744, 10.94], [4.964, 1.549, 5.04], [2.69, 9.053, 2.946], [5.12, 9.941, 4.295]]}}, "structure_relaxed_by_dft": {"cubic_cell_side_angstrom": 11.358, "positions_angstrom": {"Hf": [[2.586, 3.829, 6.064], [0.816, 6.49, 6.248], [9.67, 8.762, 7.002], [4.051, 6.625, 4.938], [5.548, 3.949, 3.574]], "La": [[7.51, 8.837, 10.458], [1.736, 0.712, 4.406], [0.723, 4.736, 2.864], [6.24, 7.698, 2.279], [7.778, 2.623, 7.393], [5.63, 3.231, 10.746], [4.106, 10.92, 7.772], [11.101, 0.926, 8.821], [6.447, 0.218, 1.696], [9.417, 3.964, 0.368], [3.548, 8.421, 10.832], [1.574, 5.267, 9.844]], "O": [[10.732, 6.885, 7.849], [2.101, 1.161, 0.259], [9.83, 4.04, 2.756], [0.428, 0.244, 1.908], [0.116, 8.63, 6.017], [5.62, 6.011, 3.733], [7.568, 2.15, 0.58], [10.616, 6.273, 1.238], [10.679, 5.791, 5.084], [1.485, 9.44, 4.005], [2.315, 10.424, 6.227], [6.701, 4.358, 8.63], [10.909, 9.593, 8.588], [8.863, 0.556, 8.037], [8.68, 10.213, 6.098], [1.33, 2.954, 9.537], [11.169, 0.723, 5.523], [7.379, 3.218, 3.147], [0.307, 10.29, 10.954], [5.009, 1.866, 3.439], [2.04, 5.568, 4.851], [6.118, 2.436, 5.699], [5.934, 6.856, 9.303], [5.764, 9.279, 0.576], [4.956, 8.539, 5.007], [9.402, 2.673, 4.968], [9.559, 1.889, 10.343], [1.229, 7.942, 10.163], [5.004, 11.268, 5.261], [8.389, 7.864, 1.262], [10.398, 4.897, 9.666], [10.807, 8.994, 1.731], [3.38, 3.42, 7.845], [4.705, 6.495, 6.834], [3.464, 10.674, 10.239], [2.222, 5.451, 1.292], [7.927, 11.089, 11.063], [3.823, 1.785, 9.705], [9.169, 4.964, 7.153], [3.331, 6.671, 9.139], [6.991, 1.776, 9.491], [8.4, 6.514, 9.068], [6.428, 9.956, 3.366], [7.244, 5.169, 11.022], [2.059, 1.022, 8.005], [8.146, 9.355, 8.324], [4.712, 4.219, 1.792], [10.033, 8.23, 10.732], [4.568, 6.699, 0.836], [0.813, 3.057, 5.264], [2.025, 9.457, 1.487], [0.112, 2.916, 0.868], [4.566, 8.782, 8.478], [4.185, 4.423, 5.002], [8.203, 4.979, 4.736], [4.748, 1.084, 0.553], [10.44, 2.574, 7.321], [3.26, 7.603, 3.162], [1.769, 2.361, 2.711], [3.831, 10.209, 3.232], [2.426, 7.784, 5.959], [3.439, 1.897, 5.582], [8.712, 7.324, 5.997], [1.453, 5.062, 7.372], [3.718, 4.544, 10.805], [6.396, 11.263, 7.464]], "Si": [[7.044, 5.663, 9.484], [1.608, 9.146, 5.638], [8.737, 3.682, 3.859], [2.585, 2.355, 8.751], [9.168, 5.82, 5.722], [7.901, 10.753, 7.445], [0.502, 10.114, 1.208], [9.744, 5.756, 8.499], [10.794, 2.265, 5.794], [4.611, 7.152, 8.29], [8.078, 1.286, 10.597], [3.784, 5.27, 0.908], [9.992, 7.727, 0.993], [1.084, 1.756, 1.378], [11.349, 8.936, 9.997], [3.51, 0.743, 10.957], [4.957, 1.554, 5.03], [2.685, 9.061, 2.951], [5.121, 9.951, 4.304]]}}, "run_times": ["melt and quench on the learned potential PET-MAD-S 1.6 (with VASP's single points, to correct its pressure), 6 runs (97 to 102 atoms): 6,367 to 8,955 s each on 4 vCPUs (AMD EPYC, Intel Xeon).", "r²SCAN+rVV10 relaxation in VASP, 6 runs (97 to 102 atoms): 442 to 1,055 s each on 16 vCPUs (AMD EPYC, Intel Xeon).", "r²SCAN response to a field in VASP, 4 runs (97 atoms): 1,125 to 2,959 s each on 16 vCPUs (AMD EPYC, Intel Xeon).", "r²SCAN response to a field in VASP (again, by damped steps, as the Born charges had missed their sum rule) (97 atoms): 1,361 s on 16 vCPUs (Intel Xeon).", "r²SCAN+rVV10 force constants in VASP, 4 runs (97 atoms): 776 to 2,287 s each on 16 vCPUs (AMD EPYC, Intel Xeon).", "r²SCAN+rVV10 elastic constants in VASP, 6 runs (97 to 102 atoms): 1,047 to 1,585 s each on 16 vCPUs (AMD EPYC, Intel Xeon).", "HSE06 levels in VASP, 4 runs (97 atoms): 231 to 319 s each on 16 vCPUs (AMD EPYC, Intel Xeon).", "r²SCAN optical spectrum in VASP, 4 runs (97 atoms): 721 to 1,310 s each on 16 vCPUs (AMD EPYC, Intel Xeon)."]}